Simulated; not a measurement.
{"formula": "C16H6O8Pb2", "space_group": "C2/m", "property": "Seebeck coefficient against doping and temperature", "of": {"carriers": "electrons"}, "method": {"name": "Boltzmann equation at a constant relaxation time, on r²SCAN's bands with spin–orbit coupling and without rVV10", "program": "The DFT code and BoltzTraP2 26.3.1", "known_error": "In our only tests with gaps over 1 eV in r²SCAN, on three oxides and TiCoSb, whose gaps reach 2.2 eV, it fell short of all 14 measured coefficients, typically by a third. Our checks add no k-points between the lines that a note describes, so a value can occasionally be off by several times what they show, above all where many bands cross near an edge, as in a supercell."}, "notes": ["Each mass is that of one parabolic band with as many electrons and the same conductivity or Seebeck coefficient.", "While one sign of carrier conducts, the coefficient depends on how the relaxation time changes with energy, and not on its length. The second set of values has scattering in proportion to the density of states, which in doped crystals missed measurements by more, nearly always falling short, and sometimes had the wrong sign.", "The highest power factor is sought among the dopings of 10¹⁷ to 10²¹ per cm³ that give the coefficient the carriers' own sign, and leave the Fermi level within 0.5 eV of the gap.", "Doping only moves the Fermi level in the static crystal's bands, which is crude at 10²¹ per cm³. Phonon drag and polarons are left out, and whether the crystal can be so doped or so heated isn't calculated.", "The remaining notes are on the crystal's structure and ground state.", "The gap in r²SCAN+rVV10 is typically 20 to 30% too narrow, by our tests."], "caution": "Some of these results are doubtful; see the notes after them.", "structure": {"cell": {"a": 9.13, "b": 18.686, "c": 4.608, "beta": 117.89}, "sites": [["Pb", "4g", 0, 0.2254, 0], ["H", "4i", 0.113, 0, 0.396], ["H", "8j", 0.0911, 0.3847, 0.7246], ["C", "4i", 0.1986, 0, 0.6556], ["C", "4i", 0.4344, 0, 0.3263], ["C", "8j", 0.1305, 0.4361, 0.8449], ["C", "8j", 0.1889, 0.1323, 0.6407], ["C", "8j", 0.2466, 0.4358, 0.1757], ["O", "8j", 0.1202, 0.1274, 0.3308], ["O", "8j", 0.2047, 0.1908, 0.7917]], "relaxed_in": "r²SCAN+rVV10", "starting_structure": "a measured one from the Crystallography Open Database"}, "values": {"net_doping_per_cm3": [1e+18, 1e+19, 1e+20, 1e+21], "seebeck_coefficient_microvolt_per_K": {"300 K": [-555, -356, -163, -52], "600 K": [-640, -442, -249, -90], "900 K": [-694, -496, -300, -120]}, "seebeck_coefficient_with_scattering_by_density_of_states_microvolt_per_K": {"300 K": [-535, -336, -135, 18], "600 K": [-587, -389, -190, -14], "900 K": [-633, -435, -237, -55]}, "seebeck_coefficient_by_axis_microvolt_per_K": {"best conducting": {"300 K": [-553, -355, -160, -45], "600 K": [-633, -435, -241, -79], "900 K": [-684, -486, -289, -108]}, "second": {"300 K": [-557, -359, -166, -55], "600 K": [-646, -448, -254, -93], "900 K": [-698, -500, -304, -121]}, "third": {"300 K": [-863, -665, -454, -126], "600 K": [-846, -647, -439, -204], "900 K": [-840, -641, -440, -222]}}, "conductivity_over_relaxation_time_1e18_per_ohm_m_s": {"300 K": [0.028, 0.28, 2.7, 16], "600 K": [0.022, 0.21, 2.0, 14], "900 K": [0.016, 0.16, 1.5, 11]}, "conductivity_over_relaxation_time_by_axis_1e18_per_ohm_m_s": {"best conducting": {"300 K": [0.06, 0.59, 5.7, 32], "600 K": [0.045, 0.45, 4.2, 27], "900 K": [0.032, 0.32, 3.0, 21]}, "second": {"300 K": [0.023, 0.23, 2.2, 15], "600 K": [0.019, 0.19, 1.8, 13], "900 K": [0.014, 0.14, 1.4, 10]}, "third": {"300 K": [0.00016, 0.0017, 0.026, 1.9], "600 K": [0.001, 0.011, 0.12, 2.1], "900 K": [0.0018, 0.018, 0.18, 2.3]}}, "fermi_level_above_the_conduction_band_bottom_eV": {"300 K": [-0.11, -0.05, 0.02, 0.17], "600 K": [-0.28, -0.16, -0.03, 0.14], "900 K": [-0.47, -0.29, -0.11, 0.11]}, "conductivity_mass_in_electron_masses": {"300 K": [1.0, 1.0, 1.1, 1.7], "600 K": [1.3, 1.3, 1.4, 2.0], "900 K": [1.8, 1.8, 1.8, 2.5]}, "seebeck_mass_in_electron_masses": {"300 K": [1.6, 1.6, 1.5, 1.7], "600 K": [1.6, 1.6, 1.6, 1.6], "900 K": [1.6, 1.6, 1.6, 1.5]}, "highest_power_factor_over_relaxation_time_1e10_W_per_m_K2_s": {"300 K": 7.1, "600 K": 15, "900 K": 19}, "doping_at_that_power_factor_per_cm3": {"300 K": 1e+20, "600 K": 3e+20, "900 K": 4e+20}, "seebeck_coefficient_at_that_power_factor_microvolt_per_K": {"300 K": -166, "600 K": -164, "900 K": -179}, "gap_of_these_bands_eV": 2.64}, "ground_state": {"method": "r²SCAN+rVV10", "program": "dft", "energy_above_hull_meV_per_atom": 172, "magnetic_order": "none"}, "notes_on_the_results": {"notes": ["The bands have a gap of 2.64 eV, against a gap of 2.65 eV without spin–orbit coupling.", "Within 0.3 eV of their bottom, the conduction bands have minima at the zone-boundary point k = (0.5, 0.5, −0.5) (one valley), at the zone-boundary point k = (0, 1, 0) (one valley, 0.11 eV higher) and at a point near k = (0.21, 1, −0.38) (2 valleys, 0.30 eV higher). Here k is in the reciprocal axes of the conventional cell. Valleys with a barrier of under 15 meV between them count as one. Where two bands cross, the interpolation can make the crossing look like a valley.", "The sums count the calculated bands' states within 1.2 eV of the band edges, with BoltzTraP2's limit on the Fermi function's argument (fd._FD_XMAX) set to 60. For the second set, our script finds the mean squared velocity at each energy in bins of 0.005 meV, on up to eight randomly shifted k-meshes.", "BoltzTraP2 interpolated the bands from 460 k-points that symmetry leaves distinct, and misses further points near the edges by about 1 meV. The crystal's lattice planes lie up to 9.3 Å apart, so each k-point near a band edge was put on a line of 12 across the zone, at right angles to those planes. As a check, the sums were repeated with lines of half as many, and with a Fourier series that is smoother from one line to the next, each time with other random shifts. That changes the given tables of Seebeck coefficients and conductivities by 1% or less, with a coefficient's size taken as at least 86 μV/K and at most 500.", "The values without an axis are for grains of all orientations side by side. In so low a symmetry the axes are the conductivity's principal ones, which are found anew at each doping and temperature. It can conduct under 5% as well along the third as it does at best, so the coefficient there is of little use."]}, "run_times": {"this_property": ["r²SCAN single point (32 atoms, 36 k-points): 16 s on 4 vCPUs (AMD EPYC).", "r²SCAN single point (32 atoms, 120 k-points): 10 s on 16 vCPUs (AMD EPYC).", "r²SCAN single point with band energies, 3 runs (32 atoms, 36 k-points): from 9 s (bands at 33 k-points) to 14 s (bands at 99 k-points) on 16 vCPUs (AMD EPYC), summing to 32 s.", "r²SCAN+SOC single point with band energies, 3 runs (32 atoms, 36 k-points): from 29 s (bands at 42 k-points) to 68 s (bands at 134 k-points) on 16 vCPUs (AMD EPYC), summing to 2.5 min.", "r²SCAN+SOC single point with band energies (32 atoms, 36 k-points, bands at 213 k-points): 5.0 min on 16 vCPUs (Intel Xeon).", "BoltzTraP2, band interpolation and Boltzmann transport, 3 runs (32 atoms, 10 bands): from 9 s (312 irreducible k-points) to 13 s (460 irreducible k-points) on 4 vCPUs (AMD EPYC), summing to 33 s.", "BoltzTraP2, band interpolation and search for valleys (32 atoms, 10 bands, 253 irreducible k-points): 2 s on 4 vCPUs (Intel Xeon).", "Together these used 2.2 vCPU-hours."]}}